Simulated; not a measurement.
{"formula": "Sm2Cu2In", "space_group": "P4/mbm", "property": "electric field gradients and quadrupole couplings", "method": {"name": "r²SCAN", "program": "our DFT code", "known_error": "In our tests on 74 crystals, 83 quadrupole couplings of various elements lay typically 10% from the measured ones, and within 25% four times in five, though small ones can be far off."}, "notes": ["The gradients are for atoms at rest. Vzz is the tensor's principal value of largest size. A coupling is the size of eQVzz/h, for the isotope's tabulated quadrupole moment Q (Stone, IAEA, INDC(NDS)-0833, 2021).", "Spin–orbit coupling is left out, which can move the gradients at and beside In. In our tests it moved some heavy elements' by next to nothing, and Bi's in Bi₂Se₃ by over half.", "In our tests on five metals of lanthanides with 4f in the core, each relaxed in both codes, our DFT code's and VASP's gradients at atoms other than the lanthanide and Pt differed by up to a quarter, and small ones and their asymmetries by more.", "Any hyperfine field from the 4f moments of Sm is left out.", "The remaining notes are on the crystal's structure and ground state.", "Sm is calculated as trivalent, with its 4f electrons held in the core, so their moment and levels are left out. Its PAW file is pslibrary's, regenerated with an added f projector that was set by agreement with VASP."], "caution": "Some of these results are doubtful; see the notes after them.", "values": {"sites": {"Sm": {"Vzz_1e21_V_per_m2": null}, "Cu": {"Vzz_1e21_V_per_m2": 5.27, "asymmetry": 0.45, "Vzz_axis": "along c", "isotope": "63Cu", "quadrupole_coupling_size_MHz": 28.0, "highest_NQR_line_MHz": 14.5}, "In": {"Vzz_1e21_V_per_m2": 9.65, "asymmetry": 0.0, "isotope": "115In", "quadrupole_coupling_size_MHz": 180, "highest_NQR_line_MHz": 30.0}}}, "structure": {"cell": {"a": 7.612, "c": 3.8}, "sites": [["Sm", "4g", 0.1752, 0.6752, 0], ["Cu", "4h", 0.3818, 0.8818, 0.5], ["In", "2b", 0, 0, 0.5]], "relaxed_in": "r²SCAN", "starting_structure": "a calculated one from the Open Quantum Materials Database"}, "ground_state": {"method": "r²SCAN", "program": "our DFT code", "energy_above_hull_meV_per_atom": 0, "magnetic_order_without_4f_moments": "none"}, "notes_on_the_results": {"notes": ["In 10²¹ V/m², Vzz comes out as +2.83 (asymmetry 0.11) at Sm. That isn't given as a value, since the 4f electrons are frozen as a round shell, which leaves out their own gradient.", "By Löwdin's projections, Cu's d orbitals hold 9.70 electrons, and dxy + dx²−y² − (dxz + dyz)/2 − dz² is +0.01, with z along the axis of Vzz. These counts move charge from anions to cations, so they compare only between sites with like neighbours, and to about 0.03 electron. A positive imbalance makes Vzz more positive, but uneven p orbitals, which aren't counted, often outweigh it.", "At In, a coarser mesh of k-points may change the gradient by up to a quarter, or by 0.04 × 10²¹ V/m² where it is small."]}, "run_times": {"this_property": ["Our DFT code, r²SCAN single point with electric field gradients, 2 runs (10 atoms): 13 s (882 k-points) and 22 s (1,782 k-points) on 16 vCPUs (AMD EPYC).", "Our DFT code, r²SCAN single point (10 atoms, 400 k-points): 34 s on 4 vCPUs (AMD EPYC).", "Together these used 12 vCPU-minutes."]}}